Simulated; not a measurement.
{"formula": "CaMgZnGa2", "space_group": "I-4m2", "property": "electric field gradients and quadrupole couplings", "method": {"name": "r²SCAN", "program": "dft", "known_error": "In our tests on 74 crystals, 83 quadrupole couplings of various elements lay typically 10% from the measured ones, and within 25% four times in five, though small ones can be far off."}, "notes": ["The gradients are for atoms at rest. Vzz is the tensor's principal value of largest size. A coupling is the size of eQVzz/h, for the isotope's tabulated quadrupole moment Q (Stone, IAEA, INDC(NDS)-0833, 2021)."], "caution": "Some of these results are doubtful; see the notes after them.", "structure": {"cell": {"a": 4.241, "c": 11.369}, "sites": [["Ca", "2a", 0, 0, 0], ["Mg", "2c", 0, 0.5, 0.25], ["Zn", "2d", 0, 0.5, 0.75], ["Ga", "4e", 0, 0, 0.392]], "relaxed_in": "r²SCAN", "starting_structure": "a calculated one from the Open Quantum Materials Database"}, "values": {"sites": {"Ca": {"Vzz_1e21_V_per_m2": 1.41, "asymmetry": 0.0, "isotope": "43Ca", "quadrupole_coupling_size_MHz": 1.39, "highest_NQR_line_MHz": 0.297}, "Mg": {"Vzz_1e21_V_per_m2": -0.72, "asymmetry": 0.0, "isotope": "25Mg", "quadrupole_coupling_size_MHz": 3.45, "highest_NQR_line_MHz": 1.03}, "Zn": {"Vzz_1e21_V_per_m2": -0.94, "asymmetry": 0.0, "isotope": "67Zn", "quadrupole_coupling_size_MHz": 2.78, "highest_NQR_line_MHz": 0.835}, "Ga": {"Vzz_1e21_V_per_m2": -2.31, "asymmetry": 0.94, "Vzz_axis": "along c (towards a neighbouring Ga)", "isotope": "69Ga", "quadrupole_coupling_size_MHz": 9.56, "highest_NQR_line_MHz": 5.44}}}, "ground_state": {"method": "r²SCAN", "program": "dft", "energy_above_hull_meV_per_atom": 31, "magnetic_order": "none"}, "notes_on_the_results": {"notes": ["By Löwdin's projections, Ga's p orbital along the axis of Vzz holds 0.99 electrons, and the two across it 1.04 each on average. These counts move charge from anions to cations, so they compare only between sites with like neighbours, and to about 0.03 electron. In our tests an imbalance of under 0.2 electron followed the gradient poorly.", "At Ca, Mg and Zn, a coarser mesh of k-points may change the gradient by up to a quarter, or by 0.04 × 10²¹ V/m² where it is small.", "Where the asymmetry is near 1, Vzz's sign and axis say little."]}, "run_times": {"this_property": ["r²SCAN single point with electric field gradients, 2 runs (5 atoms): 31 s (1,944 k-points) and 57 s (4,000 k-points) on 4 vCPUs (AMD EPYC).", "r²SCAN single point (5 atoms, 864 k-points): 19 s on 4 vCPUs (AMD EPYC).", "Together these used 7.1 vCPU-minutes."]}}